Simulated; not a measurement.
{"formula": "BaMg2Ge2", "space_group": "I4/mmm", "property": "Seebeck coefficient against doping and temperature", "of": {"carriers": "holes"}, "method": {"name": "Boltzmann equation at a constant relaxation time, on r²SCAN's bands with spin–orbit coupling", "program": "The DFT code and BoltzTraP2 26.3.1", "known_error": "In our tests on six undoped semimetals at 300 K, it had the wrong sign in four, and missed the measured coefficients by 9 to 177 μV/K. In later tests with the DFT code on ScAs and WSi₂, whose bands overlap by over 1 eV, it had the right signs, and missed their small coefficients by up to 7 μV/K. Our only test on a doped crystal whose bands overlap by over 0.1 eV in r²SCAN was Cu₃SbSe₄, which is really a semiconductor, and there it missed measured coefficients by up to 340 μV/K."}, "notes": ["BoltzTraP2 interpolated the bands from 708 k-points that symmetry leaves distinct, and misses further points near the edges by about 5 meV.", "Each mass is that of one parabolic band with as many holes and the same conductivity or Seebeck coefficient. Those are of the holes alone, and count the undoped crystal's own among them.", "The values without an axis are for grains of all orientations side by side.", "While one sign of carrier conducts, the coefficient depends on how the relaxation time changes with energy, and not on its length. The second set of values has scattering in proportion to the density of states, which in doped crystals missed measurements by more, nearly always falling short, and sometimes had the wrong sign. Among undoped semimetals it had the measured sign in CoSi, NbP, NbAs, TaAs and ScAs, but on r²SCAN's bands not in Fe₂VAl.", "Doping only moves the Fermi level in the static crystal's bands, which is crude at 10²¹ per cm³. Phonon drag and polarons are left out, and whether the crystal can be so doped or so heated isn't calculated."], "caution": "Some of these results are doubtful; see the notes after them.", "structure": {"cell": {"a": 4.666, "c": 11.353}, "sites": [["Ba", "2a", 0, 0, 0], ["Mg", "4d", 0, 0.5, 0.25], ["Ge", "4e", 0, 0, 0.3839]], "relaxed_in": "r²SCAN", "starting_structure": "a measured one from the Crystallography Open Database"}, "values": {"net_doping_per_cm3": [1e+18, 1e+19, 1e+20, 1e+21], "seebeck_coefficient_microvolt_per_K": {"300 K": [-1, -1, 1, 10], "600 K": [-13, -13, -8, 21], "900 K": [-26, -26, -21, 21]}, "seebeck_coefficient_with_scattering_by_density_of_states_microvolt_per_K": {"300 K": [15, 15, 14, 4], "600 K": [21, 21, 20, 12], "900 K": [20, 20, 20, 20]}, "seebeck_coefficient_by_axis_microvolt_per_K": {"a": {"300 K": [9, 9, 11, 12], "600 K": [14, 14, 16, 27], "900 K": [17, 18, 20, 37]}, "c": {"300 K": [-20, -20, -17, 5], "600 K": [-61, -61, -54, 4], "900 K": [-96, -95, -89, -17]}}, "conductivity_over_relaxation_time_1e18_per_ohm_m_s": {"300 K": [76, 76, 76, 89], "600 K": [83, 83, 82, 91], "900 K": [94, 94, 93, 97]}, "conductivity_over_relaxation_time_by_axis_1e18_per_ohm_m_s": {"a": {"300 K": [75, 75, 76, 99], "600 K": [80, 80, 81, 100], "900 K": [87, 87, 88, 100]}, "c": {"300 K": [78, 78, 75, 68], "600 K": [89, 88, 85, 73], "900 K": [110, 110, 100, 84]}}, "undoped_seebeck_coefficient_microvolt_per_K": {"300 K": -1, "600 K": -13, "900 K": -26}, "undoped_seebeck_coefficient_with_scattering_by_density_of_states_microvolt_per_K": {"300 K": 15, "600 K": 21, "900 K": 20}, "undoped_seebeck_coefficient_by_axis_microvolt_per_K": {"a": {"300 K": 9, "600 K": 13, "900 K": 17}, "c": {"300 K": -20, "600 K": -61, "900 K": -96}}, "undoped_conductivity_over_relaxation_time_1e18_per_ohm_m_s": {"300 K": 76, "600 K": 83, "900 K": 94}, "undoped_conductivity_over_relaxation_time_by_axis_1e18_per_ohm_m_s": {"a": {"300 K": 75, "600 K": 80, "900 K": 87}, "c": {"300 K": 78, "600 K": 89, "900 K": 110}}, "undoped_carriers_of_each_sign_per_cm3": {"300 K": 4.3e+20, "600 K": 5e+20, "900 K": 6.2e+20}, "fermi_level_below_the_valence_band_top_eV": {"300 K": [0.25, 0.25, 0.27, 0.41], "600 K": [0.26, 0.26, 0.27, 0.4], "900 K": [0.27, 0.27, 0.29, 0.4]}, "conductivity_mass_in_electron_masses": {"300 K": [0.28, 0.28, 0.28, 0.39], "600 K": [0.3, 0.31, 0.31, 0.4], "900 K": [0.34, 0.34, 0.35, 0.42]}, "seebeck_mass_in_electron_masses": {"300 K": [0.76, 0.77, 0.77, 0.69], "600 K": [0.76, 0.76, 0.76, 0.79], "900 K": [0.8, 0.8, 0.8, 0.85]}, "highest_power_factor_over_relaxation_time_1e10_W_per_m_K2_s": {"300 K": 0.97, "600 K": 3.9, "900 K": 4.5}, "doping_at_that_power_factor_per_cm3": {"300 K": 1e+21, "600 K": 1e+21, "900 K": 1e+21}, "seebeck_coefficient_at_that_power_factor_microvolt_per_K": {"300 K": 10, "600 K": 21, "900 K": 21}, "overlap_of_these_bands_eV": 0.56}, "ground_state": {"method": "r²SCAN", "program": "dft", "energy_above_hull_meV_per_atom": 0, "magnetic_order": "none"}, "notes_on_the_results": {"notes": ["The undoped crystal's own electrons and holes change the coefficient by 10 μV/K or more up to 10²⁰ per cm³ at 300 K, up to 10²¹ at 600 K and up to 10²¹ at 900 K, and the second set's often at heavier doping and lower temperature too. Those values, of which some even have their sign reversed, hang on the overlap, and on giving electrons and holes the same relaxation time. r²SCAN can close a real gap. HSE06 gives these bands no gap.", "The bands have an overlap of 0.56 eV, against an overlap of 0.56 eV without spin–orbit coupling. A narrow gap or an overlap can change much with the method, and these results with it.", "Within 0.3 eV of their top, the valence bands have maxima at a point near k = (0.27, 0, 0.99) (4 valleys) and at the zone-boundary point k = (0, 0, 1) (one valley, 0.22 eV lower). Here k is in the reciprocal axes of the conventional cell. Valleys with a barrier of under 15 meV between them count as one.", "If the real crystal has a gap, even HSE06 may leave it too narrow or closed, since the structure was relaxed without one, which can move the bonds that set it.", "The undoped values hang on the overlap, and the coefficient above all on the assumption that electrons and holes have the same relaxation time. At 300, 600 and 900 K the two sets disagree even in its sign, so the bands alone don't settle it.", "The highest power factor is sought among the dopings of 10¹⁷ to 10²¹ per cm³ that give the coefficient the carriers' own sign, and leave the Fermi level within 0.5 eV of the overlap. At 300, 600 and 900 K it is still rising at one of those limits. At 300, 600 and 900 K its coefficient is under 100 μV/K in size, so the carriers' own conduction of heat would leave a poor thermoelectric."]}, "run_times": {"this_property": ["r²SCAN+SOC single point with band energies, 4 runs (5 atoms, 400 k-points): from 10 s (bands at 38 k-points) to 26 s (bands at 258 k-points) on 16 vCPUs (AMD EPYC), summing to 84 s.", "BoltzTraP2, band interpolation and Boltzmann transport (5 atoms, 6 bands, 708 irreducible k-points): 22 s on 4 vCPUs (AMD EPYC).", "BoltzTraP2, band interpolation and search for valleys (5 atoms, 6 bands, 708 irreducible k-points): 19 s on 4 vCPUs (AMD EPYC).", "Together these used 25 vCPU-minutes."]}}